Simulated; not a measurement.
{"series": "Permittivity and gap: perovskite ATiO₃ with 6 Nd for A and 6 Al for Ti in 8 formula units, with its cations in a quasi-random order, stress-free", "what_changes": "A", "about": "These values are gathered from the members' own records, and the series may have further members that aren't given here. A pair of members is compared in the methods that have both. The methods disagree on it if two put it in opposite orders, each by more than any stated margin, and it's otherwise too close to tell if one is within that margin. Signs are counted likewise. A percentage is null where the mean size is within the margin. Agreement between methods doesn't show that they're right.", "quantities": [{"quantity": "1000 over the mean static permittivity", "methods_and_checks": [{"for": ["Ba"], "about": "DFT in VASP at 0 K, in small ordered cells, from structures that the learned potential PET-MAD proposed. Each functional has its own relaxations. A ferroelectric cell's permittivity is that of one frozen domain. So a dopant or strain that makes it more polar can lower it here, and yet raise it at room temperature, by bringing the Curie point nearer. No such permittivity has a check against measurements. Of the checks against measurements that bear on such cells, r²SCAN+rVV10 passed 2 and missed 1, as the members' records say. It missed the check of changes with doping and alloying. A doped cell is one arrangement in one shape of cell, either of which can decide the sign of a change."}, {"for": ["Ca"], "about": "DFT in VASP at 0 K, in small ordered cells, from structures that the learned potential PET-MAD proposed. Each functional has its own relaxations. A ferroelectric cell's permittivity is that of one frozen domain. So a dopant or strain that makes it more polar can lower it here, and yet raise it at room temperature, by bringing the Curie point nearer. No such permittivity has a check against measurements. Of the checks against measurements that bear on such cells, r²SCAN+rVV10 passed 2 and missed 1, as the members' records say. It missed the check of changes with doping and alloying. A doped cell is one arrangement in one shape of cell, either of which can decide the sign of a change. Undoped CaTiO₃'s permittivity in r²SCAN+rVV10 is about 290 to 590 along its axes, against a measured 170 at room temperature (quoted by Železný and others)."}, {"for": ["Sr"], "about": "DFT in VASP at 0 K, in small ordered cells, from structures that the learned potential PET-MAD proposed. Each functional has its own relaxations. A ferroelectric cell's permittivity is that of one frozen domain. So a dopant or strain that makes it more polar can lower it here, and yet raise it at room temperature, by bringing the Curie point nearer. No such permittivity has a check against measurements. Of the checks against measurements that bear on such cells, r²SCAN+rVV10 passed 2 and missed 1, as the members' records say. It missed the check of changes with doping and alloying. A doped cell is one arrangement in one shape of cell, either of which can decide the sign of a change. Undoped SrTiO₃ is slightly ferroelectric here in r²SCAN+rVV10 and PBEsol, but not in the LDA, so a change that undoes this can raise its permittivity. The real crystal isn't polar even when cold, because of its ions' quantum motion, which is left out here."}], "members": [{"member": "Ba", "note": "As the cell repeats, its remaining Ba and Ti atoms form endless rows of sites under 4 Å apart. By formal charges, its ions' shifts give a polarisation in µC/cm² of 1 in r²SCAN+rVV10, 1.2 in PBEsol and 1 in the LDA. Its own record lists a doubt.", "r²SCAN+rVV10": 30.4, "PBEsol": 27.2, "LDA": 31.7}, {"member": "Ca", "note": "As the cell repeats, its remaining Ca and Ti atoms form endless rows of sites under 4 Å apart.", "r²SCAN+rVV10": 36.1, "PBEsol": 35.9, "LDA": 38.2}, {"member": "Sr", "note": "As the cell repeats, its remaining Sr and Ti atoms form endless rows of sites under 4 Å apart.", "r²SCAN+rVV10": 35.3, "PBEsol": 31.4, "LDA": 35.9}], "agreement": {"margin": 0.5, "all methods": {"on_each_member's_sign": {"agree": 3, "disagree": 0}, "on_each_pair's_order": {"agree": 3, "disagree": 0}}, "PBEsol against r²SCAN+rVV10": {"on_each_member's_sign": {"agree": 3, "disagree": 0}, "on_each_pair's_order": {"agree": 3, "disagree": 0}, "mean_difference": -2.43, "mean_absolute_difference_as_percent_of_the_mean_size": 7.2, "mean_absolute_difference_in_changes_between_members_as_percent_of_their_mean_size": 64.9}, "LDA against r²SCAN+rVV10": {"on_each_member's_sign": {"agree": 3, "disagree": 0}, "on_each_pair's_order": {"agree": 3, "disagree": 0}, "mean_difference": 1.33, "mean_absolute_difference_as_percent_of_the_mean_size": 3.9, "mean_absolute_difference_in_changes_between_members_as_percent_of_their_mean_size": 26.3}}}, {"quantity": "the permittivity between fields of ±1 MV/cm along the most polarisable axis", "methods_and_checks": ["DFT in VASP at 0 K, in small ordered cells, from structures that the learned potential PET-MAD proposed. Each functional has its own relaxations. For such cells it has no check against measurements. A doped cell is one arrangement in one shape of cell, either of which can decide the sign of a change."], "members": [{"member": "Ba", "note": "As the cell repeats, its remaining Ba and Ti atoms form endless rows of sites under 4 Å apart. Its own record lists a doubt.", "r²SCAN+rVV10": 36.6, "PBEsol": 37.3, "LDA": 34.0}, {"member": "Ca", "note": "As the cell repeats, its remaining Ca and Ti atoms form endless rows of sites under 4 Å apart.", "r²SCAN+rVV10": 31.0, "PBEsol": 32.0, "LDA": 29.3}, {"member": "Sr", "note": "As the cell repeats, its remaining Sr and Ti atoms form endless rows of sites under 4 Å apart.", "r²SCAN+rVV10": 31.2, "PBEsol": 33.0, "LDA": 29.8}], "agreement": {"margin": 1.0, "all methods": {"on_each_member's_sign": {"agree": 3, "disagree": 0}, "on_each_pair's_order": {"agree": 2, "disagree": 0, "too_close_to_tell": 1}}, "PBEsol against r²SCAN+rVV10": {"on_each_member's_sign": {"agree": 3, "disagree": 0}, "on_each_pair's_order": {"agree": 2, "disagree": 0, "too_close_to_tell": 1}, "mean_difference": 1.17, "mean_absolute_difference_as_percent_of_the_mean_size": 3.5, "mean_absolute_difference_in_changes_between_members_as_percent_of_their_mean_size": 19.6}, "LDA against r²SCAN+rVV10": {"on_each_member's_sign": {"agree": 3, "disagree": 0}, "on_each_pair's_order": {"agree": 2, "disagree": 0, "too_close_to_tell": 1}, "mean_difference": -1.9, "mean_absolute_difference_as_percent_of_the_mean_size": 5.8, "mean_absolute_difference_in_changes_between_members_as_percent_of_their_mean_size": 21.4}}}, {"quantity": "the gap, in eV", "methods_and_checks": ["DFT in VASP at 0 K, in small ordered cells, from structures that the learned potential PET-MAD proposed. Each functional has its own relaxations, but for the hybrids and any G₀W₀, which are on the r²SCAN+rVV10 structures. Of the checks against measurements that bear on such cells, HSE06 passed 1 and missed none, as the members' records say. A doped cell is one arrangement in one shape of cell, either of which can decide the sign of a change."], "members": [{"member": "Ba", "note": "As the cell repeats, its remaining Ba and Ti atoms form endless rows of sites under 4 Å apart. Its own record lists a doubt.", "r²SCAN+rVV10": 3.02, "PBEsol": 2.68, "LDA": 2.69, "HSE06": 4.23, "dielectric-dependent hybrid": 4.5}, {"member": "Ca", "note": "As the cell repeats, its remaining Ca and Ti atoms form endless rows of sites under 4 Å apart.", "r²SCAN+rVV10": 3.28, "PBEsol": 2.93, "LDA": 2.95, "HSE06": 4.49, "dielectric-dependent hybrid": 4.83}, {"member": "Sr", "note": "As the cell repeats, its remaining Sr and Ti atoms form endless rows of sites under 4 Å apart.", "r²SCAN+rVV10": 3.24, "PBEsol": 2.92, "LDA": 2.93, "HSE06": 4.46, "dielectric-dependent hybrid": 4.78}], "agreement": {"margin": 0.02, "all methods": {"on_each_member's_sign": {"agree": 3, "disagree": 0}, "on_each_pair's_order": {"agree": 2, "disagree": 0, "too_close_to_tell": 1}}, "PBEsol against r²SCAN+rVV10": {"on_each_member's_sign": {"agree": 3, "disagree": 0}, "on_each_pair's_order": {"agree": 2, "disagree": 0, "too_close_to_tell": 1}, "mean_difference": -0.337, "mean_absolute_difference_as_percent_of_the_mean_size": 10.6, "mean_absolute_difference_in_changes_between_members_as_percent_of_their_mean_size": 11.5}, "LDA against r²SCAN+rVV10": {"on_each_member's_sign": {"agree": 3, "disagree": 0}, "on_each_pair's_order": {"agree": 2, "disagree": 0, "too_close_to_tell": 1}, "mean_difference": -0.323, "mean_absolute_difference_as_percent_of_the_mean_size": 10.2, "mean_absolute_difference_in_changes_between_members_as_percent_of_their_mean_size": 7.7}, "HSE06 against r²SCAN+rVV10": {"on_each_member's_sign": {"agree": 3, "disagree": 0}, "on_each_pair's_order": {"agree": 3, "disagree": 0}, "mean_difference": 1.21, "mean_absolute_difference_as_percent_of_the_mean_size": 38.2, "mean_absolute_difference_in_changes_between_members_as_percent_of_their_mean_size": 3.8}, "dielectric-dependent hybrid against r²SCAN+rVV10": {"on_each_member's_sign": {"agree": 3, "disagree": 0}, "on_each_pair's_order": {"agree": 3, "disagree": 0}, "mean_difference": 1.52, "mean_absolute_difference_as_percent_of_the_mean_size": 47.9, "mean_absolute_difference_in_changes_between_members_as_percent_of_their_mean_size": 26.9}}}]}